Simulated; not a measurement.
{"material": "amorphous GaTbO₃ on monolayer WSe₂", "family": "amorphous insulators on monolayer channels", "design": {"channel": "WSe2", "host": "Ga", "guest": "Tb", "share": 0.5, "nitrogen": 0}, "what": "one cell of amorphous GaTbO₃", "formula": "Ga22Tb22O66", "method": "Quenched from the melt with the learned potential PET-MAD, which also gave the vibrations, and relaxed with its cell in r²SCAN (our DFT code). The gap with vibrations is from one snapshot, so its difference from the gap at rest is noisy. A gap is at Γ. It passes over one filled level for every 20 anions, and up to as many empty ones that are spread over fewer than ten atoms. The optical permittivity is from r²SCAN in VASP.", "check_against_measurements": {"summary": "This method failed its check, against 20 barriers for holes by photoemission on MoS₂ and WS₂ of one or more layers. A change of insulator was 1.31 eV off (root mean square), where 0.5 was allowed and predicting no change gives 1.28. The values were 1.0 eV off, and the worst, one each of TiO₂ and ZnO, 2.5 eV. Three changes of channel on silica were 0.95 eV off, against 0.57. Six conduction edges by internal photoemission were from 0.4 eV too low to 1.4 eV too high. These figures are from before hydrogen was tethered to the anions in the melt. The channel's gap, which the barrier for electrons subtracts, is unchecked, as are the density, the permittivity and the bonds.", "properties": {}}, "known_limit": "Where our DFT code holds a lanthanide's 4f shell in the core, it uses pslibrary's PAW files with an added f projector. That projector was set by agreement with VASP, so a repeat in VASP isn't wholly independent.", "caveats": ["The learned potential treated Tb as Y. DFT has Tb with its 4f shell in the core, so the edges leave out any 4f levels.", "By our own rule, a cell is partly crystallised if its cations' strongest Bragg peak is over half a perfect crystal's. Glassy ones have 0.15 to 0.4 of it, and some lie between.", "The hybrid's gaps of these glasses can miss those of real films by about 2 eV either way. Silica's is 9.9 eV against a measured 8.9 (Afanas'ev and Stesmans, 2000)."], "quench_ps": 14.4, "partly_crystallised": false, "density_g_cm3": 6.411, "optical_permittivity_zz": 3.48, "gap_ev": {"r2scan": 3.386, "hse06": 4.45, "dielectric_dependent_pbe0": 5.54, "dielectric_dependent_pbe0_with_vibrations": 5.24}, "cations": {"Ga": {"anions_around": 4.227, "median_bond_angstrom": 1.861}, "Tb": {"anions_around": 6.364, "median_bond_angstrom": 2.319}}, "largest_force_left_ev_angstrom": 0.037, "structure_from_learned_potential": {"lattice_angstrom": [[11.599, 0.0, 0.0], [0.0, 11.599, 0.0], [0.0, 0.0, 11.599]], "sites_fractional": [["Ga", 0.2744, 0.9956, 0.7164], ["O", 0.9671, 0.1453, 0.8474], ["O", 0.7369, 0.7309, 0.7183], ["Tb", 0.7182, 0.0782, 0.05], ["O", 0.9795, 0.877, 0.1841], ["Tb", 0.4038, 0.7445, 0.1047], ["O", 0.0789, 0.3232, 0.2274], ["O", 0.1083, 0.6161, 0.3435], ["Tb", 0.5144, 0.0261, 0.8256], ["O", 0.3864, 0.923, 0.1514], ["O", 0.1244, 0.0172, 0.6554], ["O", 0.7372, 0.5085, 0.7986], ["O", 0.3578, 0.9022, 0.8208], ["Tb", 0.9935, 0.4791, 0.2783], ["O", 0.3673, 0.031, 0.3696], ["Ga", 0.601, 0.7785, 0.6482], ["Tb", 0.674, 0.3764, 0.4438], ["Tb", 0.1932, 0.9501, 0.1809], ["Tb", 0.1455, 0.4453, 0.7834], ["O", 0.5316, 0.4032, 0.5672], ["Tb", 0.0235, 0.7734, 0.3647], ["O", 0.8684, 0.5578, 0.5613], ["O", 0.53, 0.669, 0.2177], ["Tb", 0.6134, 0.6365, 0.869], ["O", 0.114, 0.9595, 0.9915], ["Ga", 0.1602, 0.3023, 0.5518], ["O", 0.4842, 0.6837, 0.7124], ["Ga", 0.9435, 0.2497, 0.9755], ["O", 0.4208, 0.1208, 0.974], ["Tb", 0.6487, 0.7322, 0.3502], ["O", 0.5737, 0.153, 0.4783], ["O", 0.219, 0.5642, 0.9256], ["Tb", 0.7801, 0.9266, 0.7848], ["Ga", 0.3793, 0.5064, 0.9561], ["Tb", 0.9354, 0.1774, 0.6566], ["O", 0.5964, 0.9462, 0.3534], ["Ga", 0.9083, 0.4076, 0.5554], ["Ga", 0.1099, 0.0968, 0.9114], ["O", 0.8461, 0.4849, 0.1619], ["O", 0.7411, 0.2423, 0.3153], ["O", 0.8248, 0.0401, 0.3323], ["O", 0.3792, 0.5215, 0.3659], ["Ga", 0.005, 0.9136, 0.6453], ["O", 0.2746, 0.6247, 0.5434], ["O", 0.0272, 0.7235, 0.9744], ["Tb", 0.1722, 0.3688, 0.062], ["Ga", 0.9865, 0.8735, 0.0217], ["O", 0.5793, 0.4054, 0.2548], ["O", 0.3434, 0.276, 0.1552], ["O", 0.3016, 0.891, 0.5771], ["Ga", 0.4716, 0.5155, 0.2347], ["Ga", 0.4734, 0.2089, 0.0971], ["O", 0.0669, 0.5294, 0.1066], ["Ga", 0.3591, 0.7474, 0.8024], ["O", 0.0337, 0.3593, 0.6455], ["O", 0.2202, 0.7593, 0.1258], ["Ga", 0.3562, 0.2245, 0.8682], ["O", 0.098, 0.1996, 0.0296], ["O", 0.5291, 0.4709, 0.9123], ["O", 0.8424, 0.9185, 0.9737], ["O", 0.2371, 0.125, 0.8195], ["Tb", 0.8982, 0.5232, 0.9839], ["Ga", 0.7267, 0.811, 0.0227], ["O", 0.1339, 0.1024, 0.2876], ["O", 0.2771, 0.2049, 0.4876], ["O", 0.3623, 0.5306, 0.1145], ["Tb", 0.4857, 0.9714, 0.5152], ["O", 0.2978, 0.3643, 0.9106], ["Tb", 0.4737, 0.5742, 0.5299], ["Ga", 0.1521, 0.6455, 0.0485], ["O", 0.9673, 0.845, 0.7818], ["O", 0.2663, 0.3517, 0.666], ["O", 0.5642, 0.1091, 0.1927], ["O", 0.7986, 0.3012, 0.6094], ["O", 0.6073, 0.9322, 0.6781], ["Ga", 0.0561, 0.7211, 0.8153], ["O", 0.2044, 0.7263, 0.7482], ["Ga", 0.8336, 0.9059, 0.2536], ["Ga", 0.8326, 0.5955, 0.7062], ["O", 0.8736, 0.9996, 0.6338], ["Ga", 0.23, 0.5456, 0.413], ["O", 0.6941, 0.0824, 0.8645], ["Ga", 0.2131, 0.7613, 0.5852], ["O", 0.8323, 0.7778, 0.3472], ["O", 0.897, 0.3741, 0.4007], ["O", 0.7583, 0.6625, 0.9936], ["O", 0.4074, 0.0694, 0.6621], ["Tb", 0.9486, 0.1934, 0.3151], ["O", 0.0353, 0.385, 0.9226], ["O", 0.6333, 0.5662, 0.4323], ["Tb", 0.2409, 0.2556, 0.3079], ["O", 0.611, 0.2563, 0.028], ["O", 0.8608, 0.1839, 0.1075], ["O", 0.1663, 0.8804, 0.3507], ["O", 0.7072, 0.8922, 0.1557], ["Tb", 0.1925, 0.0302, 0.461], ["O", 0.812, 0.3498, 0.9589], ["O", 0.0589, 0.7958, 0.553], ["Ga", 0.4731, 0.9946, 0.2582], ["O", 0.5412, 0.772, 0.5034], ["O", 0.493, 0.2386, 0.7839], ["Ga", 0.6692, 0.1041, 0.3565], ["O", 0.6152, 0.8463, 0.9139], ["O", 0.4196, 0.6753, 0.9299], ["O", 0.0424, 0.1817, 0.4947], ["Tb", 0.7267, 0.3447, 0.1531], ["O", 0.9793, 0.5861, 0.7853], ["Tb", 0.6502, 0.3363, 0.8513], ["Tb", 0.43, 0.252, 0.5993], ["O", 0.1652, 0.4027, 0.4253]]}, "structure_after_r2scan": {"lattice_angstrom": [[11.1, 0.313, 0.174], [0.313, 11.97, 0.108], [0.174, 0.108, 11.876]], "sites_fractional": [["Ga", 0.2783, 0.0038, 0.7152], ["O", 0.975, 0.1564, 0.8556], ["O", 0.7501, 0.7275, 0.7201], ["Tb", 0.7289, 0.0775, 0.0512], ["O", 0.9793, 0.868, 0.1803], ["Tb", 0.4268, 0.7937, 0.0655], ["O", 0.078, 0.3155, 0.2459], ["O", 0.0942, 0.6164, 0.35], ["Tb", 0.5136, 0.0328, 0.8205], ["O", 0.3711, 0.9486, 0.1491], ["O", 0.1198, 0.0189, 0.67], ["O", 0.7278, 0.5083, 0.7698], ["O", 0.3597, 0.9062, 0.8202], ["Tb", 0.9913, 0.4715, 0.2996], ["O", 0.3514, 0.0548, 0.3727], ["Ga", 0.6133, 0.7758, 0.643], ["Tb", 0.6673, 0.4026, 0.3955], ["Tb", 0.172, 0.947, 0.184], ["Tb", 0.1422, 0.4363, 0.7937], ["O", 0.5303, 0.4036, 0.5307], ["Tb", 0.0133, 0.7737, 0.3882], ["O", 0.8914, 0.5433, 0.5706], ["O", 0.5196, 0.6823, 0.1827], ["Tb", 0.6151, 0.6292, 0.8656], ["O", 0.1103, 0.9597, 0.9927], ["Ga", 0.1809, 0.3325, 0.5604], ["O", 0.4934, 0.686, 0.7081], ["Ga", 0.9492, 0.2593, 0.9747], ["O", 0.4195, 0.1289, 0.9686], ["Tb", 0.6315, 0.7464, 0.3283], ["O", 0.571, 0.1406, 0.4646], ["O", 0.2058, 0.5735, 0.9117], ["Tb", 0.7796, 0.9038, 0.7994], ["Ga", 0.3742, 0.512, 0.9443], ["Tb", 0.9409, 0.1584, 0.6654], ["O", 0.573, 0.9345, 0.3444], ["Ga", 0.8893, 0.3914, 0.5762], ["Ga", 0.119, 0.0971, 0.9209], ["O", 0.8476, 0.4764, 0.1774], ["O", 0.7292, 0.251, 0.2933], ["O", 0.8029, 0.0441, 0.2808], ["O", 0.3846, 0.5612, 0.3537], ["Ga", 0.0151, 0.9041, 0.6781], ["O", 0.2733, 0.6313, 0.5384], ["O", 0.0342, 0.7088, 0.9937], ["Tb", 0.1826, 0.3573, 0.0803], ["Ga", 0.9938, 0.8593, 0.0176], ["O", 0.5684, 0.4288, 0.2285], ["O", 0.3472, 0.2697, 0.1658], ["O", 0.3049, 0.8963, 0.5772], ["Ga", 0.4552, 0.5426, 0.2116], ["Ga", 0.474, 0.2049, 0.0882], ["O", 0.0832, 0.5245, 0.1279], ["Ga", 0.3671, 0.7553, 0.7973], ["O", 0.0384, 0.3396, 0.6443], ["O", 0.2388, 0.7627, 0.1123], ["Ga", 0.3601, 0.2333, 0.8611], ["O", 0.1112, 0.1966, 0.035], ["O", 0.5314, 0.469, 0.9061], ["O", 0.8363, 0.9043, 0.9862], ["O", 0.2435, 0.1319, 0.8177], ["Tb", 0.9193, 0.5315, 0.0105], ["Ga", 0.7225, 0.7958, 0.0281], ["O", 0.1241, 0.0979, 0.2886], ["O", 0.2577, 0.2035, 0.5089], ["O", 0.3357, 0.5239, 0.1003], ["Tb", 0.4897, 0.9683, 0.5147], ["O", 0.2986, 0.3679, 0.9131], ["Tb", 0.4791, 0.5831, 0.525], ["Ga", 0.1812, 0.6324, 0.0699], ["O", 0.9836, 0.8269, 0.8081], ["O", 0.2864, 0.3699, 0.6687], ["O", 0.5604, 0.1058, 0.192], ["O", 0.7969, 0.2962, 0.6658], ["O", 0.6085, 0.9223, 0.6825], ["Ga", 0.0815, 0.6968, 0.8392], ["O", 0.2149, 0.7343, 0.7449], ["Ga", 0.826, 0.8981, 0.2446], ["Ga", 0.8477, 0.5923, 0.7086], ["O", 0.8741, 0.9876, 0.6652], ["Ga", 0.2315, 0.5567, 0.4101], ["O", 0.695, 0.0598, 0.8727], ["Ga", 0.2223, 0.7674, 0.5883], ["O", 0.8201, 0.7914, 0.3567], ["O", 0.8774, 0.3655, 0.4223], ["O", 0.7629, 0.6546, 0.9859], ["O", 0.4127, 0.0735, 0.6572], ["Tb", 0.9376, 0.1894, 0.3156], ["O", 0.0427, 0.3865, 0.9432], ["O", 0.6355, 0.581, 0.41], ["Tb", 0.2461, 0.2327, 0.3209], ["O", 0.6164, 0.2452, 0.018], ["O", 0.8608, 0.1936, 0.0938], ["O", 0.1561, 0.8798, 0.3563], ["O", 0.6941, 0.8574, 0.1641], ["Tb", 0.1686, 0.0248, 0.4656], ["O", 0.8128, 0.373, 0.9557], ["O", 0.0609, 0.8081, 0.5642], ["Ga", 0.4545, 0.0028, 0.2601], ["O", 0.5497, 0.7741, 0.5043], ["O", 0.5021, 0.2385, 0.773], ["Ga", 0.6554, 0.1181, 0.3308], ["O", 0.5956, 0.832, 0.9328], ["O", 0.413, 0.6726, 0.9228], ["O", 0.9945, 0.1344, 0.4847], ["Tb", 0.7207, 0.3505, 0.1286], ["O", 0.9887, 0.5799, 0.7954], ["Tb", 0.671, 0.3407, 0.8293], ["Tb", 0.4443, 0.2505, 0.5921], ["O", 0.1848, 0.4105, 0.424]]}, "run_times": ["r²SCAN and HSE06 on the channel in our DFT code, 2 runs (3 to 12 atoms): 24 to 45 s each on 16 vCPUs (AMD EPYC, Intel Xeon).", "melt, quench and vibrations of the glass with PET-MAD, 6 runs (110 atoms): 2,431 to 2,535 s each on 4 vCPUs (AMD EPYC).", "r²SCAN relaxation of the glass in our DFT code, 6 runs (110 atoms): 120 to 667 s each on 16 vCPUs (AMD EPYC).", "levels of the glass in our DFT code, once with HSE06 and twice with dielectric-dependent PBE0, 6 runs (110 atoms): 600 to 714 s each on 16 vCPUs (AMD EPYC, Intel Xeon).", "melt and quench of the film with PET-MAD, 16 runs (142 atoms): 2,154 to 3,027 s each on 4 vCPUs (AMD EPYC).", "relaxation of the sheet on the film with PET-MAD and D3, 16 runs (178 atoms): 396 to 761 s each on 4 vCPUs (AMD EPYC).", "r²SCAN+rVV10 relaxation of the stack in our DFT code, 15 runs (178 atoms): 100 to 294 s each on 16 vCPUs (AMD EPYC, Intel Xeon).", "r²SCAN+rVV10 relaxation of the stack in our DFT code, with no result as it stopped with an error, 2 runs: 269 to 291 s each on 16 vCPUs (AMD EPYC)."]}